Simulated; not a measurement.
{"formula": "Ti3Ru4Al", "space_group": "Pmmm", "property": "orbital make-up of the electronic states", "method": {"name": "r²SCAN, with Löwdin's projections of the states", "program": "our DFT code", "known_error": "In our tests on 61 crystals, our DFT code and VASP agreed within 0.05 eV on a centre and 1 point on a share nine times in ten, but another choice of orbitals often changes a share by 10 to 60% of itself, and typically moves a centre by 0.1 eV, or by 0.3 for an early metal's d and 0.7 for a metal's p."}, "notes": ["Our DFT code projects the states on free atoms' orbitals, made orthogonal by Löwdin's method, and our own script averages over energy, so counts and shares are approximate.", "A shell's centre is the mean energy of the middle 80% of its filled states, over all its element's atoms, and its marks are the means around their 10% and 90% points. Its count includes its share of the bonds, so a formally empty shell has one too.", "Energies are from the Fermi level, and states are counted down to −12 eV, or −17 for Ti 3d and Al 3p. A shell may have gaps between its marks, so its centre is a mean and needn't be a level. Weight in a distant band can pull a mark far out, and the centre too.", "Densities of states are of both spins, and are converged to about 5%, except beside narrow peaks and in dips. Those at the Fermi level are averaged over about 0.1 eV, so beside a steep edge they take in its tail.", "The rest of the states lies in shells that aren't named, such as most elements' outer s, or in no orbital, as between the atoms. Most metals' empty p shells aren't projected on, so their neighbours' counts and shares take in part of that weight."], "values": {"filled_shells": {"Ti 3d": {"electrons_per_atom": 2.7, "centre_eV": -2.38, "lower_mark_eV": -4.2, "upper_mark_eV": -0.6}, "Ru 4d": {"electrons_per_atom": 7.4, "centre_eV": -2.49, "lower_mark_eV": -4.2, "upper_mark_eV": -0.8}, "Al 3p": {"electrons_per_atom": 2.2, "centre_eV": -3.34, "lower_mark_eV": -5.8, "upper_mark_eV": -0.8}}, "states_at_the_fermi_level_per_eV_per_atom": 0.29, "mean_states_per_eV_per_atom_in_ranges_from_the_fermi_level": {"−1.5 to 0 eV": 0.93, "−0.3 to 0 eV": 0.5, "0 to 0.3 eV": 0.24, "0 to 1.5 eV": 0.35}, "shares_at_the_fermi_level_percent": {"Ru 4d": 33, "Ti 3d": 30, "Al 3p": 10, "the rest": 26}, "states_at_the_fermi_level_per_eV_per_atom_of_its_element": {"Ti 3d": 0.24, "Ru 4d": 0.2, "Al 3p": 0.23}}, "structure": {"cell": {"a": 3.055, "b": 4.293, "c": 8.61}, "sites": [["Ti", "1a", 0, 0, 0], ["Ti", "2r", 0, 0.5, 0.2573], ["Ru", "1f", 0.5, 0.5, 0], ["Ru", "1h", 0.5, 0.5, 0.5], ["Ru", "2s", 0.5, 0, 0.2488], ["Al", "1c", 0, 0, 0.5]], "relaxed_in": "r²SCAN", "starting_structure": "a calculated one from the Alexandria database"}, "ground_state": {"method": "r²SCAN", "program": "our DFT code", "energy_above_hull_meV_per_atom": 15, "magnetic_order": "none"}, "notes_on_the_results": {"notes": ["Within 1.5 eV of the Fermi level the density of states, per eV and atom and averaged over about 0.1 eV, is highest (1.91) at the upper end of that range. Within 1.5 eV of the Fermi level it is lowest (0.15) at +0.60 eV.", "The remaining notes are on the crystal's structure and ground state.", "The crystal lies 15 meV per atom above another structure of this formula, one built by analogy with a form of Ru₄AlSi₃, in space group I4/mmm."]}, "run_times": {"this_property": ["Our DFT code, r²SCAN single point with density of states (8 atoms, 384 k-points, 2,520-point k-mesh for the density of states): 16 s on 16 vCPUs (AMD EPYC)."]}}